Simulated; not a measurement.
{"formula": "C7H10O4S2", "space_group": "Cc", "property": "orbital make-up of the electronic states", "method": {"name": "r²SCAN+rVV10, with Löwdin's projections of the states", "program": "our DFT code", "known_error": "In our tests on 61 crystals, our DFT code and VASP agreed within 0.05 eV on a centre and 1 point on a share nine times in ten, but another choice of orbitals often changes a share by 10 to 60% of itself, and typically moves a centre by 0.1 eV, or by 0.3 for an early metal's d and 0.7 for a metal's p."}, "notes": ["Our DFT code projects the states on free atoms' orbitals, made orthogonal by Löwdin's method, and our own script averages over energy, so counts and shares are approximate.", "A shell's centre is the mean energy of the middle 80% of its filled states, over all its element's atoms, and its marks are the means around their 10% and 90% points. Its count includes its share of the bonds, so a formally empty shell has one too.", "What a shell has below the lowest energy that is counted, as in the 2s bands of N, O and F, is left out, so its count can be short.", "Energies are from the valence-band top, and states are counted down to −12 eV. A shell may have gaps between its marks, so its centre is a mean and needn't be a level. Weight in a distant band can pull a mark far out, and the centre too.", "The shares of the highest filled and the lowest empty state are means over any states that are degenerate with them. Those within 0.3 eV can differ, since a flatter band nearby can outweigh that state.", "The rest of the states lies in shells that aren't named, such as most elements' outer s, or in no orbital, as between the atoms.", "The remaining notes are on the crystal's structure and ground state.", "In a crystal of molecules, the gap in r²SCAN+rVV10 was typically 35 to 45% narrower than by G₀W₀ in our tests."], "values": {"filled_shells": {"C 2p": {"electrons_per_atom": 2.7, "centre_eV": -5.41, "lower_mark_eV": -8.9, "upper_mark_eV": -2.5}, "H 1s": {"electrons_per_atom": 0.6, "centre_eV": -5.27, "lower_mark_eV": -9.3, "upper_mark_eV": -2.9}, "O 2p": {"electrons_per_atom": 4.5, "centre_eV": -3.76, "lower_mark_eV": -7.4, "upper_mark_eV": -0.9}, "S 3p": {"electrons_per_atom": 3.3, "centre_eV": -3.27, "lower_mark_eV": -7.4, "upper_mark_eV": -0.1}}, "shares_within_0.3_eV_of_the_valence_band_top_percent": {"S 3p": 65, "O 2p": 18, "C 2p": 10, "H 1s": 3, "the rest": 4}, "shares_within_0.3_eV_of_the_conduction_band_bottom_percent": {"C 2p": 47, "O 2p": 25, "S 3p": 15, "H 1s": 6, "the rest": 8}, "shares_of_the_highest_filled_state_percent": {"S 3p": 63, "O 2p": 19, "C 2p": 11, "H 1s": 3, "the rest": 3}, "shares_of_the_lowest_empty_state_percent": {"C 2p": 45, "O 2p": 25, "S 3p": 14, "H 1s": 7, "the rest": 9}}, "structure": {"cell": {"a": 13.131, "b": 7.3, "c": 9.786, "beta": 100.77}, "sites": [["C", "4a", 0, 0.0284, 0], ["C", "4a", 0.06, 0.1191, 0.5882], ["C", "4a", 0.1467, 0.3877, 0.2148], ["C", "4a", 0.2742, 0.3976, 0.0758], ["C", "4a", 0.303, 0.1118, 0.9484], ["C", "4a", 0.3549, 0.2837, 0.0213], ["C", "4a", 0.362, 0.0621, 0.4597], ["H", "4a", 0.0474, 0.1031, 0.9382], ["H", "4a", 0.1022, 0.2081, 0.5287], ["H", "4a", 0.0822, 0.418, 0.1306], ["H", "4a", 0.1141, 0.0615, 0.6758], ["H", "4a", 0.1228, 0.2918, 0.2873], ["H", "4a", 0.1761, 0.5143, 0.2665], ["H", "4a", 0.32, 0.1641, 0.3902], ["H", "4a", 0.3741, 0.1118, 0.5673], ["H", "4a", 0.4387, 0.036, 0.4352], ["H", "4a", 0.4622, 0.378, 0.5619], ["O", "4a", 0.2154, 0.13, 0.8825], ["O", "4a", 0.2276, 0.2965, 0.1588], ["O", "4a", 0.2566, 0.4425, 0.5488], ["O", "4a", 0.4503, 0.2812, 0.8], ["S", "4a", 0.3983, 0.4178, 0.8773], ["S", "4a", 0.4657, 0.2471, 0.1613]], "relaxed_in": "r²SCAN+rVV10", "starting_structure": "a measured one from the Crystallography Open Database"}, "ground_state": {"method": "r²SCAN+rVV10", "program": "our DFT code", "energy_above_hull_meV_per_atom": 241, "magnetic_order": "none"}, "notes_on_the_results": {"notes": ["The remaining notes are on the crystal's structure and ground state.", "Its volume ends 6% smaller than in the measured structure from which it began. The calculation leaves out thermal and zero-point expansion."]}, "run_times": {"this_property": ["Our DFT code, r²SCAN+rVV10 single point with density of states (46 atoms, 48 k-points, 486-point k-mesh for the density of states): 1.8 min on 16 vCPUs (AMD EPYC)."]}}